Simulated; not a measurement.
{"formula": "YFe2Si2B", "space_group": "P4/mmm", "property": "Bader charges", "method": {"name": "r²SCAN, with Bader's analysis of the density", "program": "our DFT code", "known_error": "In our tests on over 100 crystals, our DFT code's and VASP's mean charges of an element differed by 0.01 e in the median, and by about 0.3 e at most, in perchlorates, where our DFT code's match a calculation with all the electrons."}, "notes": ["A Bader charge is not an oxidation state: in a salt it's usually smaller, and in an alloy it also counts how the atoms share the space.", "Our own script averages the atoms' charges, and gives any maximum of the density on a bond between two like atoms of a non-metal or metalloid to those atoms.", "Electrons between the atoms, as in an electride, count as an atom's unless the density has a maximum there.", "The remaining notes are on the crystal's structure and ground state.", "r²SCAN puts the magnetic metals Cr, Fe and Co too low in energy beside many of their compounds, so one that has been made can seem unstable, most of all where that element is among its competing phases.", "r²SCAN can give a metal moments that are too large, or that the real one lacks, and can choose the wrong order."], "values": {"mean_charges_e": {"Y": 1.68, "Fe": 0.0, "Si": -0.5, "B": -0.69}, "mean_basin_volumes_Å3": {"Y": 14.2, "Fe": 11.5, "Si": 17.1, "B": 9.6}}, "structure": {"cell": {"a": 3.956, "c": 5.169}, "sites": [["Y", "1a", 0, 0, 0], ["Fe", "2e", 0, 0.5, 0.5], ["Si", "2h", 0.5, 0.5, 0.2326], ["B", "1b", 0, 0, 0.5]], "relaxed_in": "r²SCAN", "starting_structure": "a calculated one from the Alexandria database"}, "ground_state": {"method": "r²SCAN", "program": "our DFT code", "energy_above_hull_meV_per_atom": 80, "magnetic_order": "ferromagnetic"}, "run_times": {"this_property": ["Our DFT code, r²SCAN single point with Bader charges (6 atoms, 1,176 k-points, spin-polarised): 48 s on 4 vCPUs (AMD EPYC)."]}}